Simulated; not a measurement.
{"formula": "MgNbZnIn", "space_group": "Pmmm", "property": "Bader charges", "method": {"name": "r²SCAN, with Bader's analysis of the density", "program": "our DFT code", "known_error": "In our tests on over 100 crystals, our DFT code's and VASP's mean charges of an element differed by 0.01 e in the median, and by about 0.3 e at most, in perchlorates, where our DFT code's match a calculation with all the electrons."}, "notes": ["A Bader charge is not an oxidation state: in a salt it's usually smaller, and in an alloy it also counts how the atoms share the space.", "Our own script averages the atoms' charges, and gives any maximum of the density on a bond between two like atoms of a non-metal or metalloid to those atoms.", "Electrons between the atoms, as in an electride, count as an atom's unless the density has a maximum there."], "structure": {"cell": {"a": 4.084, "b": 4.179, "c": 4.209}, "sites": [["Mg", "1a", 0, 0, 0], ["Nb", "1g", 0, 0.5, 0.5], ["Zn", "1f", 0.5, 0.5, 0], ["In", "1d", 0.5, 0, 0.5]], "relaxed_in": "r²SCAN", "starting_structure": "a calculated one from the Alexandria database"}, "values": {"mean_charges_e": {"Mg": 1.53, "Nb": 0.12, "Zn": -0.77, "In": -0.88}, "mean_basin_volumes_Å3": {"Mg": 5.9, "Nb": 21.2, "Zn": 19.9, "In": 24.8}}, "ground_state": {"method": "r²SCAN", "program": "our DFT code", "energy_above_hull_meV_per_atom": 71, "magnetic_order": "none"}, "run_times": {"this_property": ["Our DFT code, r²SCAN single point with Bader charges (4 atoms, 2,904 k-points): 26 s on 4 vCPUs (Intel Xeon)."]}}